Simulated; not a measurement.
{"formula": "Mg4Ta2O9", "space_group": "P-3c1", "property": "a calculation that gave no result", "of": "the optical frequencies, with the atoms that move in each", "method": {"name": "lattice dynamics at Γ, starting from the crystal as relaxed in r²SCAN0", "program": "our DFT code", "in_general": "The harmonic frequencies at the zone centre of the primitive cell are calculated in the ground state's own method and magnetic order, for a metal or an insulator. They leave out the longitudinal shift, anharmonicity and the rest of the zone, so they can't show that a crystal is stable. Against 15 or more crystals' measurements, r²SCAN's and HSE06's highest frequency was typically 2 or 3% off, more if soft. Our DFT code gives the force constants, or VASP the forces on displaced atoms, from which our own scripts take them. The scripts impose the crystal's symmetry and the acoustic sum rule, and find the modes."}, "notes": ["Its times may leave out other runs that it had begun."], "structure": {"cell": {"a": 5.126, "c": 13.954}, "sites": [["Mg", "4d", "1/3", "2/3", 0.0158], ["Mg", "4d", "1/3", "2/3", 0.3094], ["Ta", "4c", 0, 0, 0.1425], ["O", "6f", 0.2879, 0, 0.25], ["O", "12g", 0.0284, 0.3466, 0.9152]], "relaxed_in": "r²SCAN0", "starting_structure": "a measured one from the Crystallography Open Database"}, "notes_on_the_results": {"notes": ["It was stopped before it finished."]}, "run_times": {"this_calculation": ["Our DFT code, r²SCAN0 DFPT Γ-point phonons with their ground state, unfinished (30 atoms, 36 k-points): 5.0 h on 16 vCPUs (AMD EPYC)."]}}